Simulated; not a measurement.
{"formula": "CoZn2Ga", "space_group": "Pmmn", "property": "electric field gradients and quadrupole couplings", "method": {"name": "r²SCAN", "program": "dft", "known_error": "In our tests on 74 crystals, none a known magnet or with a U, 83 quadrupole couplings lay typically 10% from the measured ones, but small ones can be far off, and in four salts with nearly degenerate d orbitals Fe's Mössbauer splittings were mostly 1.6 to 3 times too large."}, "notes": ["The gradients are for atoms at rest. Vzz is the tensor's principal value of largest size. A coupling is the size of eQVzz/h, for the isotope's tabulated quadrupole moment Q (Stone, IAEA, INDC(NDS)-0833, 2021).", "The gradients are those of the magnetic state, whose order, uneven filling of the orbitals or slight distortion can give a site a gradient or an asymmetry that the structure's symmetry forbids. Where it makes a site's atoms differ, the largest is given. An NQR line leaves out the hyperfine field of that order, which would split it.", "The remaining notes are on the crystal's structure and ground state.", "r²SCAN puts the magnetic metals Cr, Fe and Co too low in energy beside many of their compounds, so one that has been made can seem unstable, most of all where that element is among its competing phases."], "caution": "Some of these results are doubtful; see the notes after them.", "values": {"sites": {"Co": {"Vzz_1e21_V_per_m2": 2.14, "asymmetry": 0.65, "isotope": "59Co", "quadrupole_coupling_size_MHz": 21.7, "highest_NQR_line_MHz": 4.44}, "Zn": {"Vzz_1e21_V_per_m2": 1.82, "asymmetry": 0.65, "isotope": "67Zn", "quadrupole_coupling_size_MHz": 5.36, "highest_NQR_line_MHz": 1.5}, "Ga": {"Vzz_1e21_V_per_m2": 5.76, "asymmetry": 0.36, "Vzz_axis": "along c", "isotope": "69Ga", "quadrupole_coupling_size_MHz": 23.8, "highest_NQR_line_MHz": 12.1}}}, "structure": {"origin_choice": 2, "cell": {"a": 4.171, "b": 5.128, "c": 4.786}, "sites": [["Co", "2a", 0.25, 0.25, 0.1546], ["Zn", "4e", 0.25, 0.0032, 0.6526], ["Ga", "2b", 0.25, 0.75, 0.1265]], "relaxed_in": "r²SCAN", "starting_structure": "a calculated one from the Open Quantum Materials Database"}, "ground_state": {"method": "r²SCAN", "program": "dft", "energy_above_hull_meV_per_atom": 112, "magnetic_order": "antiferromagnetic"}, "notes_on_the_results": {"notes": ["By Löwdin's projections, Ga's p orbital along the axis of Vzz holds 1.01 electrons, and the two across it 1.04 each on average. These counts move charge from anions to cations, so they compare only between sites with like neighbours, and to about 0.03 electron. In our tests an imbalance of under 0.2 electron followed the gradient poorly.", "At Co and Zn, a coarser mesh of k-points may change the gradient by up to a quarter, or by 0.04 × 10²¹ V/m² where it is small.", "The remaining notes are on the crystal's structure and ground state.", "DFT often gives a metal weak moments that the real one lacks, so this one's may not be real.", "In its magnetic order, a distortion shifts atoms by up to 0.02 Å, which is averaged out in the structure that is given."]}, "run_times": {"this_property": ["r²SCAN single point with electric field gradients, 2 runs (16 atoms, spin-polarised): 4.7 min (432 k-points) and 4.7 min (900 k-points) on 16 vCPUs (Intel Xeon).", "r²SCAN single point (16 atoms, 448 k-points, spin-polarised): 3.5 min on 16 vCPUs (Intel Xeon).", "Together these used 3.4 vCPU-hours."]}}